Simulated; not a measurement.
{"film": "amorphous In–Ga–Zn oxide (In:Ga:Zn = 5:1:6)", "defect": "a proton", "series": "Protons in whole cells of amorphous In–Ga–Zn oxides, from film to film", "method": "Plane-wave PAW DFT in our DFT code, at the one k-point (¼, ¼, ¼) and at the film's own fixed lattice. r²SCAN found the structures, with the middle of a smooth cutoff at 330 eV in the searches and then at 540 eV. HSE06, DD-PBE0 and HISS are single points at those structures, at 510 eV. DD-PBE0 has 1/ε∞ = 0.256 of exact exchange, by the film's calculated ε∞, and HISS is a double range-separated hybrid. An even number of electrons was relaxed without spin, and then tested for a lower magnetic state in r²SCAN, but not in the hybrids. \"HSE06, relaxed\" has each structure converged again in HSE06. The search alone was at the k-point (½, ½, ½). A site is named by the metals about its O in the perfect film. The proton was relaxed from three starts on every O, and from more on the lower ones, with no anneal of the film. The hydride was relaxed in holes throughout the cell, and again about the lowest. A minimum or a hop wasn't kept if its atoms that move over 0.5 Å are 20 or more, and form a chain across the cell, and so join their own images. A glass can relax for good when it's disturbed. So at low or limiting minima the defect was undone and the film relaxed, and any gain of over 0.05 eV was added back there, and at each minimum that is nearer to that film than to the first. That test can miss a gain, so a low site may still owe some of its depth to one. It can also find a gain that a form hadn't taken, which puts that form too high. At −1, H was also searched throughout the cell as a hydroxyl beside two electrons that metals trap, mostly by drawing two metals together as the O between them made way. That search was at (¼, ¼, ¼), and passed over any form whose undoing left the glass itself lower. Each such form has its own correction for images. It had no hops, so how fast it arises is unknown. Hops between those minima were then tried in rounds, the likeliest to carry the flow first, by nudged elastic bands or from guessed saddles, and each saddle was converged and relaxed down both sides. It gets the lesser of their gains, and lies no lower than either. A converged elastic band also joins its own ends, at its top, and a low one that failed to was run longer, with twice the images. A band can step over a narrow saddle or a gain, or pass through a minimum or a hop that spans the cell, and so may join its ends too low. The search paired only minima whose O lie within 3.5 Å in the perfect film, and tried at most two hops between two O. But the film can shift two O together, so a last stage also allowed pairs whose O lie further apart, and any hop that was guessed to be low. It tried those that were likely to lower the way across, in up to six rounds. The long-range barrier is the top of the lowest way that was found from a site to its own periodic image, over the cell's lowest site, without the zero-point energy. The diffusivity D is that of one defect in equilibrium on the whole periodic network, as the mean of three axes. The search aims at the lowest way in any direction, so D is often that of one channel, which repeats from cell to cell. Rates are from harmonic transition-state theory with quantum modes and no thermal expansion, times Skodje and Truhlar's tunnelling factor for a parabolic barrier. A prefactor is one saddle's rate divided by exp(−barrier/kT), so it includes the zero-point energy, which the barrier leaves out. Every method's rate has r²SCAN's prefactor, in which any other mode within 15 cm⁻¹ of zero counts as 15. The modes are the whole cell's, at the search's settings. A site's share of the time includes its vibrations' free energy, and a rate from the lowest site counts only for that site's share. Only the sites and saddles that matter most were converged at 540 eV, and have their own hybrids and modes. The rest keep the search's energies, moved as those moved on average, though a hybrid can reorder them by a few tenths of an eV. A linear fit of ours, of the hybrids' energies to interatomic distances, then picked any further minima of charge +1 that a hybrid might put under the lowest, and up to three of those were converged too. One was passed over if it lay in another relaxed film, or if its own or a neighbour's undoing showed a gain in r²SCAN, or by that fit one of over half its depth in a hybrid. No value is the fit's. It also picked saddles to converge, where their assumed heights made a hybrid's way across seem too low or too high. A step's free energy is never taken as lower than that of either end. Where unconverged minima more than halved D in that way, the weightiest were converged too. A missed hop would make D too low, and a missed deeper site too high. A real film also has rarer and deeper sites than one cell, and other defects that trap, so fewer defects should move more slowly there. A formation energy has the Fermi level at the same method's conduction edge, with the atoms at rest, counts O from ½O₂ and H from ½H₂, and has Kumagai and Oba's correction for a charge's images, as the mean over the cell's converged structures at that charge. The level is the Fermi level at which the lowest forms that were found at the two charges tie, wherever they lie in the cell. It's counted from that edge, so one in the gap is negative. D at the edge is for the Fermi level at the conduction edge, if the proton freely becomes the cell's lowest hydride or, where that was searched, its lowest hydroxyl beside two trapped electrons, which are assumed not to move. It counts H's own three modes in each. A hydride can in fact hop, which may raise it by several decades where the (+1/−1) level is in the gap, while a lower form at −1 would lower it. In, Ga and Zn count as bonded to O within 2.65, 2.35 and 2.5 Å, and to H within 2.45, 2.2 and 2.25. A bond to O is broken or made if it passes that by 0.15 Å on both sides.", "film's_making": "The film is modelled by 7 cubic, periodic and stoichiometric cells of 162 atoms, with no surface and no hydrogen of their own. A learned potential cooled each from a melt, at 10 K/ps from 1,900 to 700 K, at no pressure. 1 more of this film's cells was dropped for beginning to crystallise. r²SCAN relaxed the cells to zero pressure, though a cube keeps a shear stress of about 1 GPa, and aged them: it put a vacancy (neutral, and +2) or a proton at each O, or a hydride beside each metal atom, relaxed, undid that and relaxed again, and kept any form that was over 0.04 eV lower with no O–O or metal–metal bond. A wider search can still find lower ones. A sputtered or ALD film isn't made so, and its structure may differ.", "known_errors": "In six cells of different compositions, r²SCAN's search went on with more starts at every O and about 70% more hops, but within its limits on which minima it pairs. That moved the barrier by at most 0.04 eV (3%), and D at 300 °C by at most 0.4 of a decade. An anneal by a learned potential, of 32 ps at up to 900 K, then led to a deeper site in two, by 0.12 and 0.18 eV (9 and 15% of the barrier, and about a decade in D), or in all six, by up to 0.5, if changes that span the cell count. In 14 cells the lowest site and the two weightiest saddles were converged again in a cell eight times as large, in r²SCAN at the lower cutoff and with no new search. The heights of 27 saddles moved by 0.12 eV (root mean square; 9% of the mean barrier), and by up to 0.3, while 1 didn't converge. None of those cells was of lowered density. Some of a site's depth in a hybrid may be a gain of the film's that r²SCAN lacks. The remaining tests were of single hops in such films. At the full cutoff and with opposite finite differences, 12 hops' r²SCAN prefactors moved by 0.08 of a decade (root mean square; 20%), but the harmonic approximation itself wasn't tested. At the same structures, 31 r²SCAN barriers differed in VASP by 0.05 eV (root mean square; 6%). Against the RPA at the same structures, 36 barriers of defects with H were on average 12% lower in r²SCAN, and 7 to 8% in HSE06 and DD-PBE0, while HISS's scattered by 12%. For 24 of bare vacancies, the root mean square difference was 5% in HSE06 and DD-PBE0, 10% in r²SCAN and 14% in HISS.", "lab_check": "For H⁺ in crystalline In₂O₃, HSE06's diffusivity at 450 °C was 6 times the measured one, within our bar of 30 times, but its activation energy was 44% (0.21 eV) too high, which misses our bar of 25%. In amorphous InGaZnO₄, HSE06's diffusivity (a geometric mean of eight cells) was off from four measured ones by a factor of 12 (from the logarithms' root mean square), within the bar of 30, being about 12 times too low at 100 °C and 19 times too high at 400. Its activation energy was 54% (0.44 eV) over the slope through those four, which misses the bar of 25%, and the other methods' were 46 to 68% over. The search was widened after the first comparison, in which HSE06 had a factor of 14 and 61%. The four are from one study, by way of a later paper's figure, of films rich in H whose ratio we took to be 1:1:1, and don't lie on one line: deuterium's slope up to 200 °C is 0.89 eV, and H's from 300 °C is 1.29. In crystalline ZnO, where we set no bar as measured slopes disagree, HSE06's diffusivity at 300 °C was about 85 times two measured ones, which traps may lower. Models of films' anneals and transistors' drift that were built on like calculations have missed their tests against measurements.", "cell": {"name": "cell 2", "atoms": "In30 Ga6 Zn36 O90", "side_Å": 12.76, "film's_density_g/cm³": 6.14, "defects_per_cm³": "5e+20"}, "search": "408 relaxations and 505 tried hops (10 of them in the last stage) gave 433 minima and 366 saddles that were kept. Of those, 7 sites and 16 tops were converged at 540 eV and kept, which in r²SCAN at 300 °C have 85% of the defect's time and 62% of the resistance. The main ones are given.", "lowest_sites": [{"site": "O 156 (In2Zn)", "hydrogen": [{"nearest_O_Å": 1.025, "next_O_Å": 1.54, "between_those_O_Å": 2.56, "nearest_O's_metals": "Zn at 1.98 Å (4 O), In at 2.11 Å (5 O), In at 2.54 Å (6 O)", "Bader_charge_e": 0.63}], "film's_change": {"furthest_move": "O by 1.14 Å", "move_over_0.5_Å": "4 O, 2 Zn and 1 In", "bonds_broken": "1 In–O and 5 Zn–O", "bonds_made": "2 In–O and 3 Zn–O"}, "over_the_lowest_eV": {"r²SCAN": 0.0, "HSE06": 0.08, "DD-PBE0": 0.09, "HISS": 0.24, "HSE06, relaxed": 0.07}, "share_of_the_defect's_time_in_r²SCAN": {"100 °C": "53%", "400 °C": "10%"}}, {"site": "O 101 (In2GaZn)", "hydrogen": [{"nearest_O_Å": 1.048, "next_O_Å": 1.36, "between_those_O_Å": 2.4, "nearest_O's_metals": "Zn at 1.97 Å (4 O), Ga at 2.00 Å (5 O), In at 2.21 Å (6 O)", "Bader_charge_e": 0.64}], "film's_change": {"furthest_move": "Zn by 1.53 Å", "move_over_0.5_Å": "1 Zn and 2 O", "bonds_broken": "3 In–O and 2 Zn–O", "bonds_made": "1 In–O and 2 Zn–O"}, "over_the_lowest_eV": {"r²SCAN": 0.08, "HSE06": 0.0, "DD-PBE0": 0.0, "HISS": 0.0, "HSE06, relaxed": 0.0}, "share_of_the_defect's_time_in_r²SCAN": {"100 °C": "0%", "400 °C": "0%"}}, {"site": "O 141 (In2Zn)", "hydrogen": [{"nearest_O_Å": 0.977, "next_O_Å": 1.96, "between_those_O_Å": 2.92, "nearest_O's_metals": "In at 2.16 Å (6 O), In at 2.17 Å (5 O)", "Bader_charge_e": 0.61}], "film's_change": {"furthest_move": "Zn by 1.59 Å", "move_over_0.5_Å": "2 Zn and 2 O", "bonds_broken": "2 Zn–O", "bonds_made": "2 Zn–O"}, "over_the_lowest_eV": {"r²SCAN": 0.14, "HSE06": 0.19, "DD-PBE0": 0.19, "HISS": 0.34, "HSE06, relaxed": 0.19}, "share_of_the_defect's_time_in_r²SCAN": {"100 °C": "20%", "400 °C": "35%"}}], "lowest_way_across_in_r²SCAN": {"steps": 24, "sites": "O 81 (In3Zn), O 120 (In2Zn2), O 128 (In3Zn), O 98 (In2Zn2), O 157 (InZn2), O 90 (In2Zn), O 74 (InZn3), O 139 (Zn4), O 103 (In2GaZn), O 83 (InGaZn2), O 81 (In3Zn)"}, "limiting_steps": [{"step": "the proton turns on its O", "top": "a saddle", "sites": ["In3Zn"], "H_moves_Å": 2.5, "film's_change": {"furthest_move": "O by 0.52 Å", "move_over_0.5_Å": "1 O"}, "hydrogen": [{"nearest_O_Å": 0.961, "next_O_Å": 2.38, "between_those_O_Å": 2.9, "nearest_O's_metals": "In at 2.06 Å (4 O), In at 2.32 Å (6 O)", "Bader_charge_e": 0.51}], "atoms_within_3.5_Å_of_the_moving_H_xyz": "H 0.00 0.00 0.00; O -0.23 -0.52 -0.77; In -0.13 0.79 2.17; In 1.66 -0.59 -1.59; O -1.89 1.04 1.01; O -0.11 -1.27 2.13; In -2.23 0.62 -1.03; O 2.50 0.96 -0.56; O -0.27 2.46 -1.23; O 1.99 0.34 2.34; Zn 1.82 -1.61 2.15; O -2.37 -1.63 -1.58; Zn -1.73 -2.79 -0.09", "imaginary_wavenumber_cm⁻¹": 448, "over_the_lowest_site_eV": {"r²SCAN": 1.0, "HSE06": 0.99, "DD-PBE0": 1.0, "HISS": 1.12, "HSE06, relaxed": 0.98}, "prefactor_from_r²SCAN's_lowest_site_THz": {"100 °C": 27.0, "200 °C": 31.0, "300 °C": 35.0, "400 °C": 39.0}, "share_of_the_network's_resistance_in_r²SCAN": {"100 °C": "32%", "400 °C": "7%"}, "sets_the_barrier_in": ["r²SCAN"]}, {"step": "the proton moves to another O", "top": "a saddle", "sites": ["In2Zn2", "In2GaZn"], "H_moves_Å": 1.64, "film's_change": {"furthest_move": "Zn by 0.69 Å", "move_over_0.5_Å": "1 Zn", "bonds_broken": "1 Zn–O", "bonds_made": "1 Zn–O"}, "hydrogen": [{"nearest_O_Å": 1.166, "next_O_Å": 1.32, "between_those_O_Å": 2.47, "nearest_O's_metals": "Zn at 1.98 Å (4 O), In at 2.16 Å (5 O), In at 2.45 Å (6 O)", "Bader_charge_e": 0.61}], "atoms_within_3.5_Å_of_the_moving_H_xyz": "H 0.00 0.00 0.00; O 0.79 -0.68 0.51; O -0.98 0.82 -0.32; Zn 0.19 0.43 2.04; O 0.75 0.22 -2.39; In -1.29 -0.39 -2.15; O 0.75 2.21 1.32; In 0.53 -2.75 -0.06; Ga -2.86 0.67 0.25; O -1.31 -2.39 -1.18; O -2.69 -0.93 1.23; In 0.24 2.25 -2.25; In 2.51 2.08 0.28; In 3.20 -1.12 0.61", "imaginary_wavenumber_cm⁻¹": 873, "over_the_lowest_site_eV": {"r²SCAN": 1.14, "HSE06": 1.12, "DD-PBE0": 1.12, "HISS": 1.22, "HSE06, relaxed": 1.12}, "prefactor_from_r²SCAN's_lowest_site_THz": {"100 °C": 740.0, "200 °C": 400.0, "300 °C": 280.0, "400 °C": 230.0}, "share_of_the_network's_resistance_in_r²SCAN": {"100 °C": "24%", "400 °C": "10%"}, "sets_the_barrier_in": ["HISS"]}, {"step": "the film rearranges about the defect", "top": "a saddle", "sites": ["Zn4"], "H_moves_Å": 0.91, "film's_change": {"furthest_move": "Zn by 0.96 Å", "move_over_0.5_Å": "1 Zn", "bonds_broken": "1 Zn–O", "bonds_made": "1 Zn–O"}, "hydrogen": [{"nearest_O_Å": 0.979, "next_O_Å": 1.77, "between_those_O_Å": 2.57, "nearest_O's_metals": "Zn at 1.92 Å (4 O), Zn at 1.93 Å (4 O), Zn at 2.06 Å (4 O)", "Bader_charge_e": 0.61}], "atoms_within_3.5_Å_of_the_moving_H_xyz": "H 0.00 0.00 0.00; O 0.13 -0.58 -0.78; O -1.29 0.32 1.18; Zn -1.77 -0.59 -1.12; Zn 0.56 -0.13 2.14; O 0.92 2.01 0.93; Zn 1.08 0.28 -2.22; O 1.60 -1.65 1.29; Zn 0.76 -2.51 -0.38; Zn -1.00 2.26 1.37; O 1.59 2.17 -1.94; O -2.52 0.83 -2.11; O -1.26 3.19 -0.37; O 3.00 -0.16 -1.79", "imaginary_wavenumber_cm⁻¹": 91, "over_the_lowest_site_eV": {"r²SCAN": 0.91, "HSE06": 0.97, "DD-PBE0": 0.98, "HISS": 1.16, "HSE06, relaxed": 0.97}, "prefactor_from_r²SCAN's_lowest_site_THz": {"100 °C": 6.4, "200 °C": 7.6, "300 °C": 8.6, "400 °C": 9.4}, "share_of_the_network's_resistance_in_r²SCAN": {"100 °C": "9%", "400 °C": "8%"}}, {"step": "the proton turns on its O", "top": "a saddle", "sites": ["Zn4"], "H_moves_Å": 2.17, "film's_change": {"furthest_move": "Zn by 1.29 Å", "move_over_0.5_Å": "2 Zn and 1 O", "bonds_broken": "3 Zn–O", "bonds_made": "2 Zn–O"}, "hydrogen": [{"nearest_O_Å": 0.975, "next_O_Å": 1.7, "between_those_O_Å": 2.66, "nearest_O's_metals": "Zn at 1.90 Å (4 O), Zn at 1.95 Å (4 O)", "Bader_charge_e": 0.6}], "atoms_within_3.5_Å_of_the_moving_H_xyz": "H 0.00 0.00 0.00; O 0.70 -0.41 -0.54; O -0.88 0.87 1.18; Zn -1.75 1.33 -0.43; Zn 1.42 0.17 1.85; Zn 1.56 0.44 -2.00; Zn 1.21 -2.28 -0.38; O 1.66 2.15 1.04; O 2.36 -1.49 1.28; O -1.74 1.10 -2.32; Zn -0.17 2.68 1.61; O -1.86 -2.24 -1.21; In -1.55 -0.24 2.82; O -0.61 3.29 -0.27", "imaginary_wavenumber_cm⁻¹": 86, "over_the_lowest_site_eV": {"r²SCAN": 0.97, "HSE06": 1.02, "DD-PBE0": 1.02, "HISS": 1.19, "HSE06, relaxed": 1.02}, "prefactor_from_r²SCAN's_lowest_site_THz": {"100 °C": 46.0, "200 °C": 54.0, "300 °C": 62.0, "400 °C": 68.0}, "share_of_the_network's_resistance_in_r²SCAN": {"100 °C": "8%", "400 °C": "3%"}, "sets_the_barrier_in": ["HSE06, relaxed"]}, {"step": "the proton turns on its O", "top": "a saddle", "sites": ["InGaZn2"], "H_moves_Å": 2.8, "film's_change": {"furthest_move": "O by 0.83 Å", "move_over_0.5_Å": "3 O and 2 Zn", "bonds_broken": "2 Zn–O", "bonds_made": "1 In–O and 1 Zn–O"}, "hydrogen": [{"nearest_O_Å": 0.965, "next_O_Å": 2.24, "between_those_O_Å": 3.2, "nearest_O's_metals": "Ga at 1.82 Å (4 O), In at 2.14 Å (6 O)", "Bader_charge_e": 0.56}], "atoms_within_3.5_Å_of_the_moving_H_xyz": "H 0.00 0.00 0.00; O -0.52 0.65 0.48; Zn 2.07 0.45 -0.68; O 1.40 -1.27 -1.21; Ga -2.13 -0.08 0.94; Zn -0.43 -2.17 -0.72; O -2.22 -1.32 -0.44; O 1.43 2.23 -0.19; O 0.15 -2.34 1.27; In -0.71 2.55 -0.51; O 2.34 -0.20 1.34; O -0.81 1.30 -2.34; Zn -1.93 -0.39 -2.48; In 2.26 -2.20 0.71; O -1.73 -0.03 2.80; Zn 1.98 2.30 1.67; O -0.66 -1.82 -2.88", "imaginary_wavenumber_cm⁻¹": 171, "over_the_lowest_site_eV": {"r²SCAN": 0.94, "HSE06": 1.02, "DD-PBE0": 1.03, "HISS": 1.26, "HSE06, relaxed": 1.01}, "prefactor_from_r²SCAN's_lowest_site_THz": {"100 °C": 87.0, "200 °C": 94.0, "300 °C": 100.0, "400 °C": 110.0}, "share_of_the_network's_resistance_in_r²SCAN": {"100 °C": "4%", "400 °C": "5%"}, "sets_the_barrier_in": ["HSE06", "DD-PBE0"]}], "long-range_barrier_eV": {"r²SCAN": 1.0, "HSE06": 1.02, "DD-PBE0": 1.03, "HISS": 1.22, "HSE06, relaxed": 1.02}, "its_range_across_methods": {"eV": 0.22, "percent_of_their_mean": 21}, "that_barrier_plus_the_lowest_site's_formation_energy_eV": {"r²SCAN": -0.38, "HSE06": -0.18, "DD-PBE0": 0.14, "HISS": 0.22, "HSE06, relaxed": -0.13}, "level_(+1/−1)_between_the_lowest_forms,_with_H⁻_alone_at_−1,_from_the_conduction_edge_eV": {"r²SCAN": 1.0, "HSE06": 0.9, "DD-PBE0": 0.58, "HISS": 0.67, "HSE06, relaxed": 0.84}, "that_level_with_the_lower_of_H⁻_and_a_hydroxyl_beside_two_trapped_electrons_eV": {"r²SCAN": 0.69, "HSE06": 0.56, "DD-PBE0": 0.24, "HISS": 0.38, "HSE06, relaxed": 0.51}, "methods_agree_on_that_one's_sign": true, "note_on_it": "In r²SCAN it rests on a shallow trap, whose electrons the band may take in a larger cell.", "diffusivity": {"100 °C": {"log10_of_D_in_cm²/s": {"r²SCAN": -14.6, "HSE06": -14.0, "DD-PBE0": -14.0, "HISS": -15.6, "HSE06, relaxed": -14.0}, "range_in_decades": 1.7, "log10_of_D_at_the_edge": "the same", "proton's_over_deuteron's_in_r²SCAN": 1.5}, "200 °C": {"log10_of_D_in_cm²/s": {"r²SCAN": -11.9, "HSE06": -11.4, "DD-PBE0": -11.5, "HISS": -12.2, "HSE06, relaxed": -11.4}, "range_in_decades": 0.8, "log10_of_D_at_the_edge": "the same", "proton's_over_deuteron's_in_r²SCAN": 1.5}, "300 °C": {"log10_of_D_in_cm²/s": {"r²SCAN": -10.2, "HSE06": -9.8, "DD-PBE0": -9.9, "HISS": -10.2, "HSE06, relaxed": -9.8}, "range_in_decades": 0.4, "log10_of_D_at_the_edge": "the same", "proton's_over_deuteron's_in_r²SCAN": 1.4}, "400 °C": {"log10_of_D_in_cm²/s": {"r²SCAN": -9.1, "HSE06": -8.7, "DD-PBE0": -8.7, "HISS": -8.9, "HSE06, relaxed": -8.7}, "range_in_decades": 0.3, "log10_of_D_at_the_edge": "the same", "proton's_over_deuteron's_in_r²SCAN": 1.4}}, "Arrhenius_fit_of_D": {"activation_energy_eV": {"r²SCAN": 0.92, "HSE06": 0.87, "DD-PBE0": 0.88, "HISS": 1.13, "HSE06, relaxed": 0.87}, "log10_of_D0_in_cm²/s": {"r²SCAN": -2.2, "HSE06": -2.2, "DD-PBE0": -2.1, "HISS": -0.3, "HSE06, relaxed": -2.1}}, "notes": ["In the search, the defect was undone at 101 minima of charge +1, and the film gained under 0.05 eV at each.", "Of the minima that the fit picked, 2 were passed over for a likely gain of the film's, which wasn't added back.", "At 2 of these sites and saddles the modes failed, or didn't suit a minimum or a saddle, so the others' stand in."], "run_times": ["rough r²SCAN relaxations of a search, in our DFT code, 102 runs (162 atoms): 48 to 375 s each on 4 vCPUs (AMD EPYC, Intel Xeon).", "rough r²SCAN searches for saddles, from guesses or nudged elastic bands, with their descents, in our DFT code, 165 runs (163 atoms): 599 to 4,665 s each on 4 vCPUs (AMD EPYC, Intel Xeon).", "rough r²SCAN nudged elastic bands with twice the images, and their saddles and descents, in our DFT code, 4 runs (163 atoms): 506 to 1,502 s each on 8 vCPUs (AMD EPYC, Intel Xeon).", "rough r²SCAN searches for saddles, from guesses or nudged elastic bands, with their descents, in our DFT code, 10 runs (163 atoms): 65 to 698 s each on 8 vCPUs (AMD EPYC, Intel Xeon).", "rough r²SCAN relaxations of a search, in our DFT code, 7 runs (162 atoms): 34 to 94 s each on 8 vCPUs (AMD EPYC, Intel Xeon).", "r²SCAN relaxation and single point, in our DFT code, 7 runs (163 atoms): 154 to 303 s each on 8 vCPUs (AMD EPYC, Intel Xeon).", "single points in HSE06, DD-PBE0, HISS, with the search for lower states, in our DFT code, 13 runs (163 atoms): 42 to 65 s each on one H100.", "HSE06 relaxation and single point, in our DFT code, 3 runs (163 atoms): 23 to 32 s each on one H100.", "the whole cell's rough r²SCAN force constants, by finite differences, in our DFT code, 12 runs (163 atoms): 6,649 to 16,559 s each on 4 vCPUs (AMD EPYC, Intel Xeon).", "single points in HSE06, DD-PBE0, HISS, with the search for lower states, in our DFT code, 10 runs (163 atoms): 561 to 2,151 s each on 16 vCPUs (AMD EPYC, Intel Xeon).", "HSE06 relaxation and single point, in our DFT code, 4 runs (163 atoms): 381 to 1,410 s each on 16 vCPUs (AMD EPYC, Intel Xeon).", "r²SCAN saddle search and single point, in our DFT code, 16 runs (163 atoms): 167 to 417 s each on 8 vCPUs (AMD EPYC, Intel Xeon).", "HSE06 saddle search and single point, in our DFT code, 5 runs (163 atoms): 730 to 2,669 s each on 16 vCPUs (AMD EPYC, Intel Xeon).", "HSE06 saddle search and single point, in our DFT code, 11 runs (163 atoms): 31 to 58 s each on one H100.", "the whole cell's rough r²SCAN force constants, by finite differences, in our DFT code, 11 runs (163 atoms): 135 to 179 s each on one H100.", "the molecule H₂ in each method, in our DFT code (2 atoms): 73 s on one H200."]}